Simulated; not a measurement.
{"material": "amorphous NbTbO₄ on GaN", "family": "amorphous insulators on GaN and silicon carbide", "design": {"channel": "GaN", "host": "Nb", "guest": "Tb", "share": 0.5, "nitrogen": 0}, "what": "one cell of amorphous NbTbO₄", "formula": "Nb16Tb16O64", "method": "Quenched from the melt with the learned potential PET-MAD, which also gave the vibrations, and relaxed with its cell in r²SCAN (our DFT code). The gap with vibrations is from one snapshot, so its difference from the gap at rest is noisy. A gap is at Γ. It passes over one filled level for every 20 anions, and up to as many empty ones that are spread over fewer than ten atoms. Our DFT code is version 0.2.0, and VASP is version 6.6.1, in our patched build r10. PET-MAD gives forces in two ways, as the gradient of its energy and by a quicker direct prediction, which needn't agree with it. This cell was quenched with the gradient, and the glasses in the method's own check against measurements with the direct forces. The optical permittivity is from r²SCAN in VASP.", "check_against_measurements": {"summary": "Barriers for holes were compared with 18 photoemission values from three groups, mostly of simple oxides on GaN. A change of insulator within one group's values was 0.63 eV off, against 1.03 eV for predicting no change, but among the metal oxides alone it was hardly better than predicting no change. Barriers for electrons failed the same check (1.6 eV off, no better than no change), and oxynitrides, the interface's own dipole and the other properties are unchecked.", "properties": {"barrier for holes": {"bar": "missed, with an error in a change of 0.63 eV, where 0.5 was allowed and predicting no change gives 1.03", "least_change_taken_as_resolved": "0.65 eV"}}, "failed": {"barrier for electrons": "an error in a change of 1.63 eV, against a bar of 0.50 and 1.60 for predicting no change"}}, "known_limit": "Against 12 measured cases on GaN and SiC, ten of this method's conduction edges were within about 0.8 eV, as often high as low. MgO's was about 3 eV too low, and that of an oxide of Al and Ti 1.5 eV too high. So a change in the barrier for electrons between insulators was no better than predicting none. Where our DFT code holds a lanthanide's 4f shell in the core, it uses pslibrary's PAW files with an added f projector. That projector was set by agreement with VASP, so a repeat in VASP isn't wholly independent.", "caveats": ["The learned potential treated Tb as Y. DFT has Tb with its 4f shell in the core, so the edges leave out any 4f levels.", "By our own rule, a cell is partly crystallised if its cations' strongest Bragg peak is over half a perfect crystal's. Glassy ones have 0.15 to 0.4 of it, and some lie between.", "The hybrid's gaps of these glasses can miss those of real films by about 2 eV either way. Silica's is 9.9 eV against a measured 8.9 (Afanas'ev and Stesmans, 2000), and MgO's barriers on GaN are 2.3 eV for holes and 0.1 for electrons, against a measured 1.2 and 2.8 (Supardan and colleagues, 2019)."], "quench_ps": 14.1, "partly_crystallised": false, "density_g_cm3": 6.265, "optical_permittivity_zz": 4.23, "gap_ev": {"r2scan": 3.993, "hse06": 5.074, "dielectric_dependent_pbe0": 5.715, "dielectric_dependent_pbe0_with_vibrations": 5.577}, "cations": {"Nb": {"anions_around": 5.625, "median_bond_angstrom": 1.936}, "Tb": {"anions_around": 7.0, "median_bond_angstrom": 2.33}}, "largest_force_left_ev_angstrom": 0.034, "structure_from_learned_potential": {"lattice_angstrom": [[11.06, 0.0, 0.0], [0.0, 11.06, 0.0], [0.0, 0.0, 11.06]], "sites_fractional": [["O", 0.7997, 0.8741, 0.6348], ["Tb", 0.4814, 0.511, 0.6767], ["O", 0.7306, 0.7462, 0.4309], ["O", 0.5317, 0.7373, 0.3063], ["Tb", 0.8356, 0.1169, 0.0866], ["Tb", 0.2001, 0.6824, 0.5945], ["O", 0.8862, 0.5832, 0.4551], ["O", 0.3759, 0.5087, 0.2214], ["O", 0.1862, 0.0772, 0.9149], ["O", 0.1841, 0.3558, 0.2785], ["Nb", 0.4217, 0.854, 0.3777], ["O", 0.9444, 0.2064, 0.9214], ["Tb", 0.2581, 0.9524, 0.0537], ["O", 0.1233, 0.1291, 0.4267], ["Tb", 0.4734, 0.6759, 0.1216], ["Nb", 0.2487, 0.4742, 0.1067], ["Nb", 0.0427, 0.1053, 0.8188], ["O", 0.1373, 0.2684, 0.7665], ["Nb", 0.7417, 0.6033, 0.8615], ["O", 0.8996, 0.4882, 0.1906], ["O", 0.3142, 0.799, 0.2364], ["Nb", 0.8929, 0.2941, 0.5843], ["O", 0.4218, 0.0579, 0.0282], ["O", 0.3485, 0.6457, 0.7483], ["O", 0.5668, 0.9367, 0.7074], ["O", 0.4482, 0.2795, 0.0777], ["O", 0.6778, 0.418, 0.2853], ["O", 0.8143, 0.919, 0.1222], ["O", 0.7434, 0.2989, 0.0515], ["O", 0.1015, 0.8922, 0.3643], ["Nb", 0.4888, 0.1434, 0.17], ["O", 0.3485, 0.3819, 0.7617], ["O", 0.1337, 0.5737, 0.1856], ["O", 0.3401, 0.7862, 0.9762], ["O", 0.8371, 0.6307, 0.7335], ["O", 0.6516, 0.5735, 0.0735], ["O", 0.4775, 0.9807, 0.2613], ["O", 0.4647, 0.2353, 0.3159], ["Tb", 0.7263, 0.2905, 0.8473], ["Tb", 0.6858, 0.5517, 0.4518], ["Nb", 0.7456, 0.4464, 0.1345], ["Nb", 0.2555, 0.6746, 0.8834], ["O", 0.3386, 0.9966, 0.465], ["O", 0.5276, 0.4388, 0.4962], ["O", 0.9916, 0.1696, 0.1982], ["Tb", 0.3709, 0.3952, 0.3892], ["O", 0.8807, 0.3659, 0.743], ["Tb", 0.3479, 0.2189, 0.9092], ["Tb", 0.6768, 0.9027, 0.2776], ["O", 0.1406, 0.6454, 0.406], ["O", 0.5382, 0.2203, 0.8312], ["O", 0.8574, 0.506, 0.9599], ["O", 0.6372, 0.4757, 0.811], ["O", 0.6441, 0.7451, 0.8703], ["O", 0.3521, 0.7631, 0.4989], ["Tb", 0.028, 0.492, 0.3512], ["Nb", 0.9055, 0.7564, 0.4278], ["O", 0.8566, 0.7532, 0.9443], ["O", 0.756, 0.3793, 0.5264], ["O", 0.717, 0.0317, 0.9361], ["Nb", 0.2718, 0.095, 0.5767], ["O", 0.2538, 0.0992, 0.1946], ["O", 0.1226, 0.5739, 0.9581], ["O", 0.9584, 0.714, 0.2687], ["O", 0.1405, 0.0177, 0.6499], ["O", 0.9638, 0.9656, 0.854], ["Nb", 0.2156, 0.3843, 0.6576], ["O", 0.6633, 0.1221, 0.212], ["O", 0.142, 0.7601, 0.7893], ["O", 0.8429, 0.1744, 0.4588], ["O", 0.8579, 0.9194, 0.3809], ["O", 0.5758, 0.913, 0.465], ["O", 0.2942, 0.5027, 0.5506], ["Tb", 0.9464, 0.7972, 0.7559], ["O", 0.5279, 0.1677, 0.5463], ["Nb", 0.1383, 0.1877, 0.2715], ["O", 0.6011, 0.664, 0.6129], ["Tb", 0.975, 0.0221, 0.504], ["O", 0.0105, 0.7928, 0.5632], ["O", 0.1943, 0.3425, 0.0147], ["O", 0.2756, 0.2669, 0.5332], ["O", 0.3661, 0.1048, 0.7179], ["Tb", 0.6517, 0.2451, 0.4129], ["Nb", 0.5605, 0.1125, 0.6977], ["Tb", 0.0284, 0.4067, 0.8759], ["Nb", 0.1455, 0.7668, 0.2738], ["O", 0.719, 0.1693, 0.6925], ["Nb", 0.6445, 0.8291, 0.598], ["O", 0.598, 0.8355, 0.0938], ["O", 0.3524, 0.5553, 0.9956], ["O", 0.1075, 0.8111, 0.1076], ["O", 0.1183, 0.5118, 0.7166], ["Nb", 0.719, 0.8724, 0.9833], ["O", 0.9563, 0.1448, 0.6647], ["Tb", 0.9734, 0.6562, 0.0746], ["O", 0.0314, 0.3671, 0.518]]}, "structure_after_r2scan": {"lattice_angstrom": [[11.062, 0.115, -0.148], [0.115, 11.027, 0.209], [-0.148, 0.209, 10.988]], "sites_fractional": [["O", 0.798, 0.891, 0.6481], ["Tb", 0.4823, 0.5071, 0.6784], ["O", 0.7415, 0.7586, 0.452], ["O", 0.5436, 0.7259, 0.3134], ["Tb", 0.8357, 0.109, 0.087], ["Tb", 0.1965, 0.6861, 0.5974], ["O", 0.8801, 0.5873, 0.4385], ["O", 0.3753, 0.5056, 0.2256], ["O", 0.1894, 0.0751, 0.9236], ["O", 0.185, 0.3536, 0.2765], ["Nb", 0.4249, 0.8476, 0.3823], ["O", 0.9437, 0.2027, 0.9233], ["Tb", 0.2795, 0.9485, 0.0625], ["O", 0.1311, 0.1289, 0.4218], ["Tb", 0.4766, 0.6676, 0.1259], ["Nb", 0.2453, 0.4726, 0.1097], ["Nb", 0.0448, 0.1045, 0.8248], ["O", 0.1371, 0.2694, 0.7727], ["Nb", 0.7415, 0.6051, 0.8553], ["O", 0.903, 0.4861, 0.191], ["O", 0.317, 0.7932, 0.2374], ["Nb", 0.8951, 0.3003, 0.5862], ["O", 0.4319, 0.0617, 0.0239], ["O", 0.3505, 0.6431, 0.7496], ["O", 0.5646, 0.9374, 0.7046], ["O", 0.4405, 0.2828, 0.08], ["O", 0.678, 0.4183, 0.2843], ["O", 0.8095, 0.9106, 0.1137], ["O", 0.7454, 0.298, 0.0519], ["O", 0.1034, 0.8994, 0.349], ["Nb", 0.4875, 0.1438, 0.1726], ["O", 0.3455, 0.3811, 0.7599], ["O", 0.1387, 0.5778, 0.1956], ["O", 0.3502, 0.7807, 0.9774], ["O", 0.8352, 0.6367, 0.7272], ["O", 0.6547, 0.5742, 0.0674], ["O", 0.4691, 0.9731, 0.2569], ["O", 0.4737, 0.2339, 0.3196], ["Tb", 0.7272, 0.282, 0.8442], ["Tb", 0.6774, 0.567, 0.4425], ["Nb", 0.7478, 0.4433, 0.1353], ["Nb", 0.2633, 0.6719, 0.8866], ["O", 0.3345, 0.9801, 0.4702], ["O", 0.5303, 0.4317, 0.5007], ["O", 0.9964, 0.1631, 0.1933], ["Tb", 0.3695, 0.3874, 0.3936], ["O", 0.8805, 0.3647, 0.7443], ["Tb", 0.3436, 0.2204, 0.909], ["Tb", 0.675, 0.8995, 0.2737], ["O", 0.11, 0.6605, 0.4137], ["O", 0.5365, 0.2209, 0.8302], ["O", 0.862, 0.5099, 0.9581], ["O", 0.6415, 0.4725, 0.8117], ["O", 0.6411, 0.7483, 0.8577], ["O", 0.3516, 0.745, 0.4914], ["Tb", 0.0295, 0.491, 0.3533], ["Nb", 0.9176, 0.7578, 0.422], ["O", 0.8487, 0.7542, 0.9387], ["O", 0.7635, 0.3954, 0.5252], ["O", 0.715, 0.0365, 0.9231], ["Nb", 0.2796, 0.0914, 0.5767], ["O", 0.2683, 0.105, 0.1925], ["O", 0.1293, 0.5722, 0.9667], ["O", 0.954, 0.7264, 0.2552], ["O", 0.1459, 0.0242, 0.6503], ["O", 0.9718, 0.9633, 0.8622], ["Nb", 0.2079, 0.3859, 0.6561], ["O", 0.66, 0.1063, 0.2007], ["O", 0.1446, 0.7584, 0.7911], ["O", 0.8468, 0.1869, 0.4578], ["O", 0.8614, 0.9225, 0.3748], ["O", 0.573, 0.9088, 0.4663], ["O", 0.2832, 0.5022, 0.5439], ["Tb", 0.9474, 0.8012, 0.759], ["O", 0.4932, 0.1593, 0.5472], ["Nb", 0.1442, 0.1854, 0.2634], ["O", 0.6, 0.6622, 0.6139], ["Tb", 0.9773, 0.0267, 0.5011], ["O", 0.0103, 0.8067, 0.5638], ["O", 0.1876, 0.3403, 0.0236], ["O", 0.2708, 0.265, 0.5384], ["O", 0.3642, 0.0973, 0.7296], ["Tb", 0.6458, 0.2523, 0.4444], ["Nb", 0.5487, 0.1114, 0.7003], ["Tb", 0.029, 0.4065, 0.8812], ["Nb", 0.1449, 0.7698, 0.2663], ["O", 0.698, 0.1888, 0.6637], ["Nb", 0.6519, 0.827, 0.6052], ["O", 0.5928, 0.8345, 0.086], ["O", 0.3558, 0.546, 0.9973], ["O", 0.1124, 0.8121, 0.0992], ["O", 0.1169, 0.5155, 0.7201], ["Nb", 0.7106, 0.874, 0.9745], ["O", 0.9519, 0.1432, 0.6689], ["Tb", 0.9727, 0.6561, 0.0726], ["O", 0.0381, 0.3708, 0.5285]]}, "run_times": ["r²SCAN and HSE06 on the channel's crystal in our DFT code (4 atoms): 11 s on 16 vCPUs (Intel Xeon).", "melt and quench of the insulator on the channel with PET-MAD, 10 runs (279 atoms): 774 to 1,708 s each on 16 vCPUs (AMD EPYC).", "r²SCAN relaxation of the stack in our DFT code, 10 runs (369 atoms): 522 to 1,020 s each on 16 vCPUs (Intel Xeon).", "melt, quench and vibrations of the glass with PET-MAD, on its energy's gradient, 6 runs (96 atoms): 2,737 to 3,184 s each on 4 vCPUs (AMD EPYC).", "r²SCAN relaxation of the glass in our DFT code, 6 runs (96 atoms): 169 to 529 s each on 16 vCPUs (AMD EPYC, Intel Xeon).", "levels of the glass in our DFT code, once with HSE06 and twice with dielectric-dependent PBE0, 6 runs (96 atoms): 212 to 301 s each on 16 vCPUs (AMD EPYC)."]}